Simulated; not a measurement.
{"formula": "PrNi2In", "space_group": "Pmma", "property": "surface energy and work function", "of": {"face": "(1 0 0)", "terminations": ["PrNiIn, with Ni at 1.30 Å beneath it as cut", "Ni, with PrNiIn at 1.30 Å beneath it as cut"]}, "method": {"name": "r²SCAN on a slab", "program": "our DFT code", "known_error": "In our r²SCAN tests, work functions were 0.2 eV too low on average and up to 0.7 (37 faces of 16 crystals), and five elements' mean surface energies within 21% of measurement; compounds' are untested."}, "notes": ["The slab has no spin, so any moment that Ni would take up at the face is left out.", "The surface stress is rough: in our test on one face of a metal, it went from 0.8 to 1.9 N/m with the mesh and the thickness.", "The cut breaks 13.8 Ni–Ni (2.52 to 3.00 Å), 13.8 Pr–In (3.33 Å), 13.8 Pr–Ni (2.88 to 3.12 Å) and 3.4 Ni–In (2.74 Å) bonds per nm², for the two new faces together.", "The slab's two sides differ, so its energy and stress are their means, and any pair of numbers is in the order of the terminations.", "The slab is bare and stoichiometric. A learned potential (PET-OMat) chose its cut and starting positions, from which r²SCAN relaxed it, with its middle held. A reconstruction may have been missed, and no other thickness was tried.", "The remaining notes are on the crystal's structure and ground state.", "Pr is calculated as trivalent, with its 4f electrons held in the core, so their moment and levels are left out. Its PAW file is pslibrary's, regenerated with an added f projector that was set by agreement with VASP."], "values": {"mean_surface_energy_J_per_m2": 1.34, "work_function_eV": [3.33, 3.87], "mean_tensile_surface_stress_averaged_over_directions_N_per_m": 1.0, "outer_atoms_move_out_from_slab_middle_A": [{"Pr": 0.0, "Ni": -0.33, "In": 0.23}, {"Ni": -0.43}]}, "structure": {"cell": {"a": 5.208, "b": 4.062, "c": 7.152}, "sites": [["Pr", "2e", 0.25, 0, 0.2763], ["Ni", "2b", 0, 0.5, 0], ["Ni", "2e", 0.25, 0, 0.8964], ["In", "2f", 0.25, 0.5, 0.6637]], "relaxed_in": "r²SCAN", "starting_structure": "a calculated one from the Materials Project", "slab": {"atoms": 24, "thickness_A": 15.6, "surface_cell": {"a": 4.06, "b": 7.15, "gamma": 90.0}}}, "ground_state": {"method": "r²SCAN", "program": "our DFT code", "energy_above_hull_meV_per_atom": 0, "magnetic_order_without_4f_moments": "none"}, "notes_on_the_results": {"notes": ["Another cut of this face gives 1.33 J/m²."]}, "run_times": {"this_property": ["The learned potential PET-OMat, first guess at the structure, which DFT may not use (8 atoms): 11 s on 4 vCPUs (AMD EPYC).", "The learned potential PET-OMat, screening and relaxations of candidate slabs, 3 runs (at most 112 atoms): from 49 s (1 face) to 3.1 min (13 faces) on 16 vCPUs (AMD EPYC), summing to 4.8 min.", "Our DFT code, r²SCAN relaxation in a fixed cell, 4 runs (cell with vacuum, 5 steps): from 18 s (16 atoms, 63 k-points) to 80 s (48 atoms, 30 k-points) on 16 vCPUs (AMD EPYC), summing to 3.5 min.", "Our DFT code, r²SCAN single point, 8 runs: from 17 s (8 atoms, 1,540 k-points) to 69 s (48 atoms, 56 k-points, cell with vacuum) on 16 vCPUs (AMD EPYC), summing to 4.8 min.", "Together these used 3.5 vCPU-hours.", "These runs were for 4 cuts of its faces together."]}}